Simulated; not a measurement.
{"formula": "YRh2GeSi", "space_group": "I4mm", "property": "phonon-limited electrical resistivity", "method": {"name": "Harmonic phonons and their coupling to the electrons by linear response in r²SCAN, without spin–orbit coupling, and then the Boltzmann equation, whose result our own script scales to the converged plasma energy", "program": "dft", "known_error": "In our tests it gave 0.35 to 1.6 times the measured resistivities of 37 compounds, and typically 0.85 times."}, "notes": ["Ge and Si are ordered here on sites with like surroundings, over which a real sample may mix them at random. The resistivity is the ordered model's. Scattering by disorder is left out, and can far outweigh the phonons', so the disordered alloy's may be many times higher.", "The mesh of phonons stands for a supercell 12 Å wide. The electrons' smearing of 0.4 eV, with which the phonons were calculated, can hide a weak charge-density wave. For the sums over the Fermi surface, the phonons and their coupling were interpolated onto a much denser mesh.", "The resistivity that is given without an axis is the inverse of the conductivity's mean over directions, the mean free path is a mean too, and the plasma energy a root mean square.", "In our tests on 20 superconductors, λ in r²SCAN was typically 1.5 times the value inferred from experiment."], "caution": "Some of these results are doubtful; see the notes after them.", "structure": {"cell": {"a": 4.072, "c": 10.134}, "sites": [["Y", "2a", 0, 0, 0], ["Rh", "4b", 0, 0.5, 0.2434], ["Ge", "2a", 0, 0, 0.3808], ["Si", "2a", 0, 0, 0.6256]], "relaxed_in": "r²SCAN", "starting_structure": "a calculated one from the Open Quantum Materials Database"}, "values": {"resistivity_300K_microohm_cm": 23, "resistivity_by_axis_300K_microohm_cm": {"a": 33, "c": 15}, "resistivity_rise_300K_percent_per_K": 0.38, "resistivity_77K_microohm_cm": 3.2, "resistivity_of_8nm_wire_along_best_of_three_axes_300K_microohm_cm": 25, "current_weighted_mean_free_path_300K_nm": 7.8, "drude_lifetime_300K_fs": 12, "electronic_thermal_conductivity_by_wiedemann_franz_300K_W_per_m_K": 32, "plasma_energy_eV": 4.2, "plasma_energy_by_axis_eV": {"a": 3.5, "c": 5.2}, "root_mean_square_fermi_speed_1e6_m_per_s": 0.47, "states_of_both_spins_at_fermi_level_per_eV_per_atom": 0.51, "electron_phonon_coupling_lambda": 0.38, "transport_electron_phonon_coupling": 0.39, "phonon_energy_below_which_half_of_the_transport_coupling_lies_meV": 17, "phonon_energy_below_which_half_of_the_resistivity_at_77K_lies_meV": 16}, "ground_state": {"method": "r²SCAN", "program": "dft", "energy_above_hull_meV_per_atom": 0, "magnetic_order": "none"}, "notes_on_the_results": {"notes": ["The density of states is averaged over much less than 0.1 eV, and a mean over that range differs from it.", "In μΩ cm, the resistivity is 1207 times the transport coupling, λ_tr, over the square of the plasma energy in eV, times 0.94 for how fully 300 K excites the phonons, and times 0.93 for the rest: the current favours the states that scatter least, and the bands change within kT of the Fermi level. The rise with temperature and the value at 77 K are by Ziman's formula, which at 77 K lay 10 to 80% above the full Boltzmann equation in our tests.", "The wire is a square one along c, the best of three directions at right angles, whose walls scatter every electron diffusely. Wires in other directions may differ: in our two tests on cubic metals, they gave up to 7% more in NiAl, and about twice as much in ReO₃.", "The mean free path isn't scaled to the converged plasma energy, and its convergence with the mesh for the Fermi surface wasn't checked. With an eighth of the points on the mesh for the Fermi surface, the resistivity comes out within 1%, and the wire's differs by under 1%. The full mesh's density of states is within 3% of the converged one. The phonons' own mesh wasn't refined. At q = (0.5, 0, 0.5) in the reciprocal axes of the cell that is given, where a distortion would double the primitive cell, the phonons are merely interpolated, so an instability there could be missed."]}, "run_times": {"this_property": ["r²SCAN single point, 2 runs (5 atoms): 4 s (128 k-points) and 11 s (1,125 k-points) on 4 vCPUs (Intel Xeon).", "r²SCAN relaxation (5 atoms, 512 k-points, 2 steps): 11 s on 4 vCPUs (Intel Xeon).", "r²SCAN DFPT electron–phonon coupling with its ground state, Boltzmann resistivity and Eliashberg equations (5 atoms, 432 k-points, 16-point q-mesh, 8,192-point fine k- and q-mesh): 68 min on 16 vCPUs (Intel Xeon).", "Together these used 18 vCPU-hours."]}}